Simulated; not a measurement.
{"formula": "GaAl2Sb3", "space_group": "Cc", "property": "Raman spectrum", "method": {"name": "harmonic modes at Γ, from force constants by displacements in r²SCAN+rVV10, and Born charges and Raman tensors by perturbation theory in r²SCAN, with Placzek's formula for a powder's areas at 532 nm and 300 K, off resonance", "program": "The DFT code, with our own scripts for the modes, their symmetries and their areas", "known_error": "In our tests on 40 insulators, half of 110 measured Raman lines were met within 1.4%, and nine in ten within 7%; the line of largest area was the one that is measured strongest in 8 of 10 crystals (whose spectra we took from memory), and no efficiency was set against a measured one."}, "notes": ["Strongest means of largest area. Widths aren't calculated, and a narrow line may stand taller.", "Only a few kinds of bond are examined in naming a mode's motion, so it may also stretch others.", "The values leave out spin–orbit coupling.", "The remaining notes are on the crystal's structure and ground state.", "The gap in r²SCAN+rVV10 is typically 20 to 30% too narrow, by our tests.", "With spin–orbit coupling a gap in r²SCAN+rVV10 is usually too narrow, so it needn't be nearer the real one than the gap without."], "caution": "Some of these results are doubtful; see the notes after them.", "structure": {"cell": {"a": 7.518, "b": 13.024, "c": 7.519, "beta": 109.38}, "sites": [["Ga", "4a", 0, 0.0828, 0], ["Al", "4a", -0.0003, 0.2496, 0.5], ["Al", "4a", 0.0005, 0.4165, 1.0003], ["Sb", "4a", 0.1244, 0.0826, 0.3736], ["Sb", "4a", 0.1244, 0.2489, 0.8752], ["Sb", "4a", 0.1266, 0.4166, 0.3756]], "relaxed_in": "r²SCAN+rVV10", "starting_structure": "a calculated one from the Alexandria database"}, "values": {"lines_allowed_by_symmetry": 33, "strongest_line_cm-1": 317, "strongest_line_percent_of_area": 17, "strongest_line_efficiency_1e-9_per_cm_per_sr": 950, "total_efficiency_1e-9_per_cm_per_sr": 5500, "lines": [{"frequency_cm-1": 48, "symmetry": "A″", "area_percent_of_strongest": null, "kinetic_energy_and_motion": "Sb 72%, Ga 19%"}, {"frequency_cm-1": 49, "symmetry": "A′", "area_percent_of_strongest": null, "kinetic_energy_and_motion": "Sb 74%, Ga 17%"}, {"frequency_cm-1": 65, "symmetry": "A″", "area_percent_of_strongest": "<1", "kinetic_energy_and_motion": "Sb 71%, Ga 20%"}, {"frequency_cm-1": 67, "symmetry": "A′", "area_percent_of_strongest": 4, "kinetic_energy_and_motion": "Sb 78%"}, {"frequency_cm-1": 74, "symmetry": "A′", "area_percent_of_strongest": 7, "kinetic_energy_and_motion": "Sb 72%, Ga 18%"}, {"frequency_cm-1": 78, "symmetry": "A″", "area_percent_of_strongest": 4, "kinetic_energy_and_motion": "Sb 78%"}, {"frequency_cm-1": 92, "symmetry": "A″", "area_percent_of_strongest": 5, "kinetic_energy_and_motion": "Sb 73%, Ga 15%"}, {"frequency_cm-1": 93, "symmetry": "A′", "area_percent_of_strongest": 9, "kinetic_energy_and_motion": "Sb 75%"}, {"frequency_cm-1": 98, "symmetry": "A′", "area_percent_of_strongest": 4, "kinetic_energy_and_motion": "Sb 76%"}, {"frequency_cm-1": 98, "symmetry": "A″", "area_percent_of_strongest": 2, "kinetic_energy_and_motion": "Sb 77%"}, {"frequency_cm-1": 139, "symmetry": "A′", "area_percent_of_strongest": 32, "kinetic_energy_and_motion": "Sb 97%"}, {"frequency_cm-1": 140, "symmetry": "A″", "area_percent_of_strongest": 1, "kinetic_energy_and_motion": "Sb 98%"}, {"frequency_cm-1": 142, "symmetry": "A′", "area_percent_of_strongest": 4, "kinetic_energy_and_motion": "Sb 98%"}, {"frequency_cm-1": 142, "symmetry": "A″", "area_percent_of_strongest": "<1", "kinetic_energy_and_motion": "Sb 98%"}, {"frequency_cm-1": 154, "symmetry": "A″", "area_percent_of_strongest": "<1", "kinetic_energy_and_motion": "Sb 97%"}, {"frequency_cm-1": 202, "symmetry": "A′", "area_percent_of_strongest": 11, "kinetic_energy_and_motion": "Ga 69%, Sb 28%; stretches Ga–Sb"}, {"frequency_cm-1": 203, "symmetry": "A″", "area_percent_of_strongest": 7, "kinetic_energy_and_motion": "Ga 73%, Sb 25%; stretches Ga–Sb"}, {"frequency_cm-1": 205, "symmetry": "A′", "area_percent_of_strongest": 46, "kinetic_energy_and_motion": "Ga 68%, Sb 29%; stretches Ga–Sb"}, {"frequency_cm-1": 207, "symmetry": "A″", "area_percent_of_strongest": "<1", "kinetic_energy_and_motion": "Ga 69%, Sb 29%; stretches Ga–Sb"}, {"frequency_cm-1": 209, "symmetry": "A″", "area_percent_of_strongest": 43, "kinetic_energy_and_motion": "Ga 65%, Sb 34%; stretches Ga–Sb"}, {"frequency_cm-1": 213, "symmetry": "A′", "area_percent_of_strongest": 68, "kinetic_energy_and_motion": "Ga 60%, Sb 40%; stretches Ga–Sb"}, {"frequency_cm-1": 297, "symmetry": "A″", "area_percent_of_strongest": 1, "kinetic_energy_and_motion": "Al 89%; stretches Al–Sb"}, {"frequency_cm-1": 300, "symmetry": "A″", "area_percent_of_strongest": 7, "kinetic_energy_and_motion": "Al 86%; stretches Al–Sb"}, {"frequency_cm-1": 301, "symmetry": "A′", "area_percent_of_strongest": 4, "kinetic_energy_and_motion": "Al 87%; stretches Al–Sb"}, {"frequency_cm-1": 303, "symmetry": "A′", "area_percent_of_strongest": 5, "kinetic_energy_and_motion": "Al 88%; stretches Al–Sb"}, {"frequency_cm-1": 304, "symmetry": "A″", "area_percent_of_strongest": 1, "kinetic_energy_and_motion": "Al 87%; stretches Al–Sb"}, {"frequency_cm-1": 307, "symmetry": "A′", "area_percent_of_strongest": 17, "kinetic_energy_and_motion": "Al 86%; stretches Al–Sb"}, {"frequency_cm-1": 310, "symmetry": "A′", "area_percent_of_strongest": 24, "kinetic_energy_and_motion": "Al 83%, Sb 17%; stretches Al–Sb"}, {"frequency_cm-1": 312, "symmetry": "A″", "area_percent_of_strongest": 2, "kinetic_energy_and_motion": "Al 86%; stretches Al–Sb"}, {"frequency_cm-1": 317, "symmetry": "A″", "area_percent_of_strongest": 96, "kinetic_energy_and_motion": "Al 84%, Sb 16%; stretches Al–Sb"}, {"frequency_cm-1": 317, "symmetry": "A′", "area_percent_of_strongest": 100, "kinetic_energy_and_motion": "Al 84%, Sb 16%; stretches Al–Sb"}, {"frequency_cm-1": 319, "symmetry": "A′", "area_percent_of_strongest": 78, "kinetic_energy_and_motion": "Al 87%; stretches Al–Sb"}, {"frequency_cm-1": 324, "symmetry": "A″", "area_percent_of_strongest": "<1", "kinetic_energy_and_motion": "Al 95%; stretches Al–Sb"}], "optical_modes_by_where_symmetry_allows_them": {"Raman and infrared": "16A′ + 17A″"}, "mean_electronic_permittivity": 11.46}, "ground_state": {"method": "r²SCAN+rVV10", "program": "dft", "energy_above_hull_meV_per_atom": 3, "magnetic_order": "none"}, "notes_on_the_results": {"notes": ["Its lines under 50 cm⁻¹ aren't counted among the strongest, in the shares or in the efficiencies. They lie close to the laser's own line, and their areas go nearly as the inverse square of an unsure frequency. As calculated, and in percent of the strongest line above 50 cm⁻¹, those areas are under 1 at 48 and under 1 at 49 cm⁻¹.", "The line at 317 cm⁻¹ is 96% as strong as the strongest, so a small error could make them change places.", "A spectrum might not resolve the strongest and the line at 316.5 cm⁻¹. As one line, they would have an efficiency of 1857 × 10⁻⁹ per cm and steradian, but only vibrations that symmetry makes equal count as one line here.", "In the vibration at 317 cm⁻¹, with the largest move of an atom taken as 0.1 Å, the first-order changes of length include −0.09 to +0.10 Å for Al–Sb (2.66 to 2.67 Å long).", "For the three strongest lines above 50 cm⁻¹, the sites with at least 15% of the kinetic energy are: Al2 (48%) and Al1 (35%) in the A′ line at 317 cm⁻¹; Al2 (53%) and Al1 (30%) in the A″ line at 317 cm⁻¹; Al1 (85%) in the A′ line at 319 cm⁻¹. An element's sites are numbered in the structure's order.", "With a least direct gap of only 1.28 eV in r²SCAN+rVV10, the Raman strengths are rough, and in our test a gap of 1.2 eV gave ZnO the wrong strongest line. They grow fast as a gap narrows, so any error in the gap shows in them, and a laser of 2.33 eV that is near the real gap, or above it, gives other strengths, by resonance.", "Polar modes are given at their transverse frequencies, with only the Raman area that is scattered within about 15 cm⁻¹ of those. Their longitudinal and oblique waves scatter at other frequencies, up to 329 cm⁻¹, and are left out of the lines, the total and the shares.", "A separate calculation of its harmonic spectrum, by frozen waves, found no imaginary mode at its own wavevectors."]}, "run_times": {"this_property": ["r²SCAN+rVV10 finite-difference Γ-point phonons with their ground state (12 atoms, 4×4×4 k-mesh): 3.4 min on 16 vCPUs (AMD EPYC).", "r²SCAN DFPT permittivity and Born charges with their ground state (12 atoms, 4×4×4 k-mesh, 6×6×6 k-mesh for the density and further k-points of its own for the field's response): 4.2 min on 16 vCPUs (AMD EPYC).", "r²SCAN DFPT Raman tensors and χ⁽²⁾ with their ground state (12 atoms, 3×3×3 k-mesh, 9×9×9 k-mesh for the density and further k-points of its own for the field's response): 21 min on 16 vCPUs (AMD EPYC).", "Together these used 7.6 vCPU-hours."]}}